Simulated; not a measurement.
{"formula": "Sc2TiZn3", "space_group": "P4/mmm", "property": "orbital make-up of the electronic states", "method": {"name": "r²SCAN, with Löwdin's projections of the states", "program": "our DFT code", "known_error": "In our tests on 61 crystals, our DFT code and VASP agreed within 0.05 eV on a centre and 1 point on a share nine times in ten, but another choice of orbitals often changes a share by 10 to 60% of itself, and typically moves a centre by 0.1 eV, or by 0.3 for an early metal's d and 0.7 for a metal's p."}, "notes": ["Our DFT code projects the states on free atoms' orbitals, made orthogonal by Löwdin's method, and our own script averages over energy, so counts and shares are approximate.", "A shell's centre is the mean energy of the middle 80% of its filled states, over all its element's atoms, and its marks are the means around their 10% and 90% points. Its count includes its share of the bonds, so a formally empty shell has one too.", "In our tests against measurement (in arXiv:1505.05245 and arXiv:2007.11150), r²SCAN put the d states of Zn and Cd 1.6 to 3.2 eV too high.", "Energies are from the Fermi level, and states are counted down to −17 eV. A shell may have gaps between its marks, so its centre is a mean and needn't be a level. Weight in a distant band can pull a mark far out, and the centre too.", "Densities of states are of both spins, and are converged to about 5%, except beside narrow peaks and in dips. Those at the Fermi level are averaged over about 0.1 eV, so beside a steep edge they take in its tail.", "The rest of the states lies in shells that aren't named, such as most elements' outer s, or in no orbital, as between the atoms. Most metals' empty p shells aren't projected on, so their neighbours' counts and shares take in part of that weight.", "The d shell of Sc is wide enough to take in part of the neighbours' states, so its weight in the filled states and at the Fermi level can be too high.", "The remaining notes are on the crystal's structure and ground state.", "r²SCAN can give a metal moments that are too large, or that the real one lacks, and can choose the wrong order."], "caution": "The crystal's structure or ground state is in some doubt; see the notes after the results.", "values": {"filled_shells": {"Sc 3d": {"electrons_per_atom": 2.2, "centre_eV": -1.59, "lower_mark_eV": -4.7, "upper_mark_eV": -0.2}, "Ti 3d": {"electrons_per_atom": 3.2, "centre_eV": -1.33, "lower_mark_eV": -4.2, "upper_mark_eV": -0.3}, "Zn 3d": {"electrons_per_atom": 9.9, "centre_eV": -7.26, "lower_mark_eV": -7.5, "upper_mark_eV": -7.1}}, "states_at_the_fermi_level_per_eV_per_atom": 0.54, "mean_states_per_eV_per_atom_in_ranges_from_the_fermi_level": {"−1.5 to 0 eV": 0.73, "−0.3 to 0 eV": 0.6, "0 to 0.3 eV": 0.61, "0 to 1.5 eV": 0.82}, "shares_at_the_fermi_level_percent": {"Sc 3d": 57, "Ti 3d": 22, "Zn 3d": 1, "the rest": 20}, "states_at_the_fermi_level_per_eV_per_atom_of_its_element": {"Sc 3d": 0.92, "Ti 3d": 0.7, "Zn 3d": 0.013}}, "structure": {"cell": {"a": 3.3, "c": 9.598}, "sites": [["Sc", "2g", 0, 0, 0.3244], ["Ti", "1a", 0, 0, 0], ["Zn", "1d", 0.5, 0.5, 0.5], ["Zn", "2h", 0.5, 0.5, 0.1507]], "relaxed_in": "r²SCAN", "starting_structure": "a calculated one from the Alexandria database"}, "ground_state": {"method": "r²SCAN", "program": "our DFT code", "energy_above_hull_meV_per_atom": 21, "magnetic_order": "antiferromagnetic"}, "notes_on_the_results": {"notes": ["Within 1.5 eV of the Fermi level the density of states, per eV and atom and averaged over about 0.1 eV, is highest (1.25) at +1.10 eV. Within 1.5 eV of the Fermi level it is lowest (0.47) at +0.60 eV.", "The remaining notes are on the crystal's structure and ground state.", "In its magnetic order, a distortion strains the crystal by up to 0.2%, which is averaged out in the structure that is given."]}, "run_times": {"this_property": ["Our DFT code, r²SCAN single point with density of states (12 atoms, 396 k-points, 2,420-point k-mesh for the density of states, spin-polarised): 53 s on 16 vCPUs (AMD EPYC)."]}}